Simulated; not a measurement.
{"series": "The resistance of grain boundaries in Co (fcc): the misorientation of the (113) twin, on other planes through [1-10]", "what_changes": "the plane's inclination to (113). A member keeps its usual name, which may be another description of the same boundary.", "about": "These values are gathered from the members' own records, and the series may have further members that aren't given here. A pair of members is compared in the methods that have both. The methods disagree on it if two put it in opposite orders, each by more than any stated margin, and it's otherwise too close to tell if one is within that margin. Signs are counted likewise. A percentage is null where the mean size is within the margin. Agreement between methods doesn't show that they're right.", "quantities": [{"quantity": "the specific resistance at 300 K, in fΩ m²", "methods_and_checks": ["The resistance leaves out the perfect crystals' ballistic one. In a magnet each spin's resistance is found alone, and the two are combined in parallel. This method missed its lab check. As a share of what measured polycrystals show for each boundary crossed, which is itself uncertain by up to twofold, the median resistance of clean coincidence boundaries was about 90% in Al, 20% in Cu and 20% in Ni. Against less certain measurements it was about 50% in Au and 80% in Mo. Aluminium's coherent twin resisted 9 times as much as in its one measurement, in each of two programs. Earlier studies by this method missed too, as real boundaries in bulk metals resisted more than the calculated ones."], "members": [{"member": "Σ11 (113)[1-10] symmetric tilt boundary, at 0°"}, {"member": "Σ11 (77-1)/(-5-57)[1-10] asymmetric tilt boundary, at 70.5°"}, {"member": "Σ11 (332)[1-10] symmetric tilt boundary, at 90.0°"}]}]}